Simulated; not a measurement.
{"formula": "Mg2Si", "space_group": "Fm-3m", "property": "the electronic and static permittivities, Born charges and optical vibrations at Γ", "method": {"name": "the dielectric response, starting from the crystal as relaxed in PBEsol", "program": "our DFT code", "run_in": "PBEsol", "as_run": ["Our DFT code calculated the response to a field and the vibrations at Γ by perturbation theory in PBEsol, for the relaxed crystal. The k-mesh may be coarse for the vibrations. It wasn't refined further, since a small error in their forces would change the static permittivity by under 4%."], "by_quantity": ["birefringence: PBEsol, of the electrons alone, at long wavelengths; in size", "refractive index: PBEsol, of the electrons alone, at long wavelengths"], "in_general": "Perturbation theory gives the electronic permittivity and, except in most magnets, the Born charges. Where it can't take the ground state's functional, another stands in. Harmonic vibrations give the ions' part. Against measurements, r²SCAN's electronic permittivity was typically 5% off (HSE06's 2%), at worst 31% high or 66% low, and the top frequency 3%. Across 120 crystals, r²SCAN's static permittivity was typically 4% off below 20, and 21% above. Our DFT code gives the electrons' response and force constants. A repeat uses VASP. Our own scripts take slopes where runs give only forces or Berry phases, impose symmetry and sum rules, find the modes, and apply Gonze and Lee's formulas."}, "caution": "Some of these results are doubtful; see the notes after them.", "structure": {"cell": {"a": 6.324}, "sites": [["Mg", "8c", 0.25, 0.25, 0.25], ["Si", "4a", 0, 0, 0]], "relaxed_in": "PBEsol", "starting_structure": "a measured one from the Crystallography Open Database"}, "values": {"electronic_permittivity": 15.51, "static_permittivity": 23.0, "refractive_index": 3.938, "birefringence": 0, "lowest_optical_vibration_at_Γ_in_cm⁻¹": 260, "highest_vibration_at_Γ_without_the_longitudinal_shift_in_cm⁻¹": 280, "highest_vibration_at_Γ_with_the_longitudinal_shift_in_cm⁻¹": 341}, "notes_on_the_results": {"notes": ["Our DFT code calculated the response to a field and the vibrations at Γ by perturbation theory in PBEsol, for the relaxed crystal. The k-mesh may be coarse for the vibrations. It wasn't refined further, since a small error in their forces would change the static permittivity by under 4%.", "Electronic permittivity ε∞, with the ions held: 15.51. Well below the gap and above the vibrations, the mean gives a refractive index of 3.938.", "Born charges in e, as means over directions: Mg +1.83, Si −3.66.", "Static permittivity, with the ions free and the cell held: 23.0. The ions' part comes from the vibration at 280 cm⁻¹, whose kinetic energy is 63% Si and 37% Mg.", "Optical vibrations at Γ, without the longitudinal shift, in cm⁻¹: 260 (×3), 280* (×3). Those marked * are infrared-active. The lowest one's kinetic energy is 100% Mg, and the highest one's 63% Si and 37% Mg. With the field that a long polar wave brings, the highest frequency in any direction is 341 cm⁻¹."]}, "run_times": {"this_calculation": ["Our DFT code, PBEsol DFPT Γ-point phonons, permittivity and Born charges with their ground state (3 atoms, 6×6×6 k-mesh, 8×8×8 k-mesh for the field's response in a reduced basis): 10 s on 4 vCPUs (Intel Xeon)."]}}